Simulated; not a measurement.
{"material": "amorphous Hf₆₈Si₂₁La₁₁ oxide", "family": "amorphous high-κ oxides", "design": {"base": "Hf", "second": "La", "second_percent": 11, "third": "Si", "third_percent": 21, "fourth": null, "fourth_percent": 0, "nitrogen": 0}, "nominal_atomic_percent": {"Hf": 23.09, "La": 3.74, "O": 66.04, "Si": 7.13}, "method": "One cell of this glass, which learned potentials quenched from the melt and DFT then relaxed. One cell's values scatter about the glass's. Springs kept the hot anions from pairing. So fast a quench leaves more disorder than a real glass has, and the composition may really crystallise or unmix. VASP then calculated the cells in r²SCAN+rVV10 at one k-point, without spin. A cell counts as relaxed if no force is over 0.15 eV/Å. A learned potential proposes how the ions follow a strain or a field, and directions in which it slides are pinned. That can leave one cell's modulus a fifth too high. The moduli are Voigt's averages, an upper bound. Neighbours are counted within 1.32 times the cation's usual distance to its three nearest anions, and their means are over the cations. The mean bond length averages each kind of bond's median. The formation energy is from the elements' crystals and molecules, whose runs had their own cutoff and k-meshes, with no correction. The electrons' responses are plain r²SCAN's. The spectrum is of independent electrons on a finer mesh, with the empty bands raised by HSE06's shift. Tauc's line is fitted where α is 30,000 to 200,000 per cm, and no gap is given where it ends well below the cells' lowest transitions. The index is at 633 nm, from ε∞ in a finite field, with that spectrum's dispersion.", "check_against_measurements": {"summary": "Against measurements on dense films and bulk glasses of oxides and oxynitrides, this method's mean error, and its root-mean-square error in a change, were: density 1% low and 5% (45 cases); Young's modulus 18% low and 21% (29 cases); index 1% high and 3% (34 cases); dielectric constant κ 3% low and 37% (76 cases); Tauc gap 13% low and 23% (31 cases, and 1 with no value). Over amorphous materials of all sorts, they were 1% high and 2% for 50 bond lengths, and 1% high and 13% for 53 coordination numbers. No formation energy or thermal conductivity was compared.", "properties": {"density": {"bar": "met", "least_change_taken_as_resolved": "12%"}, "Young's modulus": {"bar": "missed, with an error in a change of 21% (23% among films), against a bar of 11% and 64% for predicting no change", "least_change_taken_as_resolved": "26%"}, "refractive index": {"bar": "missed, with an error in a change of 4.1% among films, against a bar of 3.5% and 19% for predicting no change", "least_change_taken_as_resolved": "7%"}, "dielectric constant κ": {"bar": "missed, with an error in a change of 37% (45% among films), against a bar of 15% and 90% for predicting no change", "least_change_taken_as_resolved": "57%"}, "Tauc gap": {"bar": "missed, with an error in a change of 23%, against a bar of 9% and 39% for predicting no change", "least_change_taken_as_resolved": "26%"}, "mean bond length": {"bar": "missed, with an error in a change of 2.7% among films, against a bar of 2% and 22% for predicting no change", "least_change_taken_as_resolved": "4%"}, "mean coordination number": {"bar": "missed, with an error in a change of 13% (15% among films), against a bar of 10% and 69% for predicting no change", "least_change_taken_as_resolved": "17%"}}}, "atoms_in_the_cell": {"Hf": 23, "La": 4, "O": 66, "Si": 7}, "density_g_per_cm3": 7.393, "youngs_modulus_gpa": 106.946, "mean_coordination": 5.912, "mean_bond_length_angstrom": 2.099, "formation_energy_ev_per_atom": -3.585, "static_dielectric_constant": 15.392, "refractive_index": 1.941, "tauc_gap_ev": 5.725, "bulk_modulus_gpa": 100.249, "shear_modulus_gpa": 40.443, "electronic_dielectric_constant": 3.673, "hse06_gap_between_levels_at_gamma_ev": 5.425, "failures": [], "structure_from_the_learned_potential": {"cubic_cell_side_angstrom": 10.998, "positions_angstrom": {"Hf": [[7.6, 1.574, 10.771], [0.171, 10.937, 4.679], [9.374, 8.104, 4.059], [2.489, 4.549, 1.847], [5.963, 5.34, 6.122], [3.107, 10.373, 0.284], [4.164, 3.054, 10.14], [8.018, 9.738, 9.215], [4.954, 7.121, 1.046], [4.779, 8.269, 8.771], [3.591, 3.509, 7.109], [10.584, 7.453, 10.159], [6.497, 10.228, 1.739], [8.156, 7.493, 1.008], [3.305, 7.14, 6.399], [7.301, 4.858, 2.998], [10.478, 5.542, 1.905], [9.132, 1.167, 7.189], [6.428, 1.965, 4.937], [4.602, 1.84, 2.069], [10.081, 2.319, 1.667], [8.998, 4.247, 6.358], [10.338, 10.159, 1.597]], "La": [[0.006, 3.351, 9.605], [2.078, 8.038, 2.714], [6.843, 5.106, 9.643], [2.518, 10.957, 7.579]], "O": [[6.19, 2.936, 10.247], [5.957, 6.311, 4.239], [9.415, 3.116, 7.957], [5.547, 3.232, 6.179], [9.127, 3.957, 2.573], [6.401, 1.337, 1.413], [9.051, 10.092, 4.813], [6.256, 3.171, 3.307], [1.93, 4.323, 8.006], [1.278, 6.231, 1.366], [4.049, 8.077, 4.712], [5.319, 6.968, 7.071], [0.622, 9.668, 6.304], [1.65, 10.55, 9.716], [9.054, 2.974, 10.931], [10.151, 10.027, 10.406], [0.47, 3.806, 1.231], [1.464, 4.751, 3.643], [3.43, 8.378, 0.796], [10.821, 6.609, 3.709], [8.618, 7.84, 9.92], [10.766, 0.86, 2.911], [7.127, 10.572, 10.811], [8.3, 2.464, 5.702], [3.868, 5.189, 5.961], [4.565, 1.294, 4.218], [10.684, 1.284, 5.951], [2.71, 4.607, 10.455], [6.487, 8.432, 0.515], [10.31, 8.041, 1.115], [7.72, 4.906, 4.96], [3.702, 6.088, 2.27], [3.553, 1.426, 0.268], [4.794, 4.326, 8.572], [10.895, 1.032, 8.579], [1.372, 9.971, 1.368], [8.085, 0.838, 8.921], [0.267, 1.341, 0.125], [4.142, 9.931, 9.644], [5.167, 6.704, 10.082], [8.922, 0.704, 1.243], [9.442, 5.878, 0.209], [6.854, 0.084, 3.703], [3.528, 8.967, 7.255], [2.919, 6.76, 8.508], [7.14, 0.295, 6.182], [4.489, 10.703, 1.837], [10.761, 4.853, 5.739], [6.73, 5.831, 1.232], [2.748, 2.481, 3.027], [3.442, 1.997, 8.542], [8.578, 6.593, 2.834], [1.615, 6.791, 5.439], [6.505, 9.038, 8.326], [10.943, 9.196, 3.439], [9.291, 9.977, 7.54], [7.56, 5.194, 7.466], [9.706, 7.792, 5.999], [4.275, 3.657, 1.195], [5.62, 8.403, 2.697], [0.617, 5.809, 9.591], [10.974, 8.158, 8.355], [2.145, 0.176, 4.436], [2.719, 2.182, 5.864], [6.861, 8.712, 4.946], [8.401, 9.179, 2.277]], "Si": [[7.449, 10.262, 4.972], [0.718, 5.659, 4.741], [10.406, 8.855, 7.026], [5.571, 7.898, 4.215], [2.95, 1.585, 4.385], [2.163, 5.485, 9.14], [0.197, 0.212, 9.94]]}}, "structure_relaxed_by_dft": {"cubic_cell_side_angstrom": 10.992, "positions_angstrom": {"Hf": [[7.606, 1.573, 10.767], [0.164, 10.927, 4.678], [9.347, 8.099, 4.055], [2.484, 4.538, 1.832], [5.967, 5.338, 6.134], [3.111, 10.365, 0.282], [4.168, 3.053, 10.131], [8.03, 9.732, 9.215], [4.947, 7.116, 1.042], [4.786, 8.274, 8.767], [3.597, 3.504, 7.097], [10.573, 7.441, 10.177], [6.505, 10.228, 1.737], [8.137, 7.499, 1.002], [3.305, 7.139, 6.399], [7.295, 4.869, 3.009], [10.466, 5.544, 1.906], [9.135, 1.175, 7.192], [6.432, 1.967, 4.928], [4.605, 1.834, 2.065], [10.081, 2.328, 1.677], [8.999, 4.25, 6.368], [10.336, 10.162, 1.605]], "La": [[0.037, 3.329, 9.611], [2.078, 8.023, 2.727], [6.86, 5.1, 9.662], [2.516, 10.956, 7.576]], "O": [[6.197, 2.935, 10.242], [5.952, 6.299, 4.234], [9.431, 3.126, 7.965], [5.537, 3.229, 6.172], [9.123, 3.963, 2.577], [6.402, 1.336, 1.413], [9.047, 10.095, 4.807], [6.269, 3.167, 3.3], [1.932, 4.339, 7.974], [1.269, 6.233, 1.344], [4.051, 8.077, 4.71], [5.32, 6.977, 7.063], [0.62, 9.655, 6.302], [1.652, 10.524, 9.718], [9.059, 2.977, 10.933], [10.137, 10.011, 10.404], [0.474, 3.801, 1.215], [1.436, 4.754, 3.612], [3.429, 8.378, 0.798], [10.801, 6.611, 3.704], [8.596, 7.836, 9.93], [10.754, 0.853, 2.913], [7.143, 10.565, 10.809], [8.292, 2.471, 5.718], [3.873, 5.197, 5.965], [4.566, 1.293, 4.22], [10.684, 1.285, 5.953], [2.694, 4.593, 10.432], [6.464, 8.438, 0.501], [10.29, 8.028, 1.129], [7.721, 4.905, 4.967], [3.692, 6.084, 2.266], [3.559, 1.422, 0.263], [4.794, 4.322, 8.566], [10.9, 1.016, 8.574], [1.363, 9.955, 1.358], [8.097, 0.841, 8.924], [0.264, 1.32, 0.137], [4.153, 9.942, 9.635], [5.167, 6.696, 10.075], [8.92, 0.713, 1.248], [9.425, 5.874, 0.2], [6.849, 0.09, 3.704], [3.535, 8.967, 7.254], [2.917, 6.77, 8.509], [7.128, 0.296, 6.189], [4.492, 10.698, 1.84], [10.76, 4.858, 5.737], [6.72, 5.838, 1.232], [2.742, 2.475, 3.021], [3.409, 2.01, 8.539], [8.563, 6.589, 2.828], [1.629, 6.802, 5.4], [6.514, 9.038, 8.318], [10.926, 9.19, 3.441], [9.286, 9.975, 7.534], [7.556, 5.183, 7.476], [9.689, 7.788, 5.99], [4.27, 3.653, 1.182], [5.631, 8.387, 2.685], [0.604, 5.799, 9.576], [10.944, 8.138, 8.362], [2.145, 0.162, 4.438], [2.717, 2.179, 5.858], [6.868, 8.7, 4.933], [8.388, 9.181, 2.266]], "Si": [[7.442, 10.259, 4.978], [0.713, 5.664, 4.73], [10.395, 8.843, 7.026], [5.572, 7.889, 4.206], [2.948, 1.573, 4.38], [2.153, 5.487, 9.121], [0.199, 0.197, 9.939]]}}, "run_times": ["melt and quench on the learned potential PET-MAD-S 1.6 (with VASP's single points, to correct its pressure), 6 runs (98 to 100 atoms): 6,619 to 13,058 s each on 4 vCPUs (AMD EPYC, Intel Xeon).", "r²SCAN+rVV10 relaxation in VASP, 6 runs (98 to 100 atoms): 331 to 676 s each on 16 vCPUs (AMD EPYC, Intel Xeon).", "r²SCAN response to a field in VASP, 4 runs (100 atoms): 1,197 to 2,962 s each on 16 vCPUs (AMD EPYC, Intel Xeon).", "r²SCAN+rVV10 force constants in VASP, 4 runs (100 atoms): 694 to 1,089 s each on 16 vCPUs (AMD EPYC, Intel Xeon).", "r²SCAN+rVV10 elastic constants in VASP, 6 runs (98 to 100 atoms): 1,157 to 2,017 s each on 16 vCPUs (AMD EPYC, Intel Xeon).", "HSE06 levels in VASP, 4 runs (100 atoms): 239 to 379 s each on 16 vCPUs (AMD EPYC).", "r²SCAN optical spectrum in VASP, 4 runs (100 atoms): 1,024 to 1,120 s each on 16 vCPUs (AMD EPYC)."]}